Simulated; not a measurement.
{"material": "amorphous SiO₂/largely crystalline HfO₂ with an oxide layer of 75% Ta and 25% Sc", "family": "dipole layers between amorphous silica and largely crystalline hafnia", "design": {"dopant": "Sc", "codopant": "Ta", "share": 75}, "added_cations_1e14_per_cm2": {"Sc": 1.81, "Ta": 5.44}, "method": "Learned potentials made this structure. NEP89 quenched the two films, and PET-MAD relaxed them, and then, with every mass set to 25 u, melted the middle of the stack at 5000 K, held it at 3200 K for 4.5 ps, cooled it to 1400 K in 9 ps and then to 100 K, and relaxed it. r²SCAN at 500 eV (PAW, Γ point, dipole correction) then relaxed it for up to 12 steps, towards 0.12 eV/Å. Atoms tagged 0 stayed where the potentials put them, and those tagged 2 moved as one body. The undoped stacks' and crystalline oxides' values were calculated beforehand in the DFT code, with the same PAW files. A threshold shift is the vacuum step of a blank, which is the same stack with a layer of HfO₂, less this stack's.", "check_against_measurements": "This method missed its check: for six elements, differences between mean shifts were 0.32 V off, where 0.25 was allowed and predicting no change gives 0.44. That supports a large change's direction, and not its size. The other quantities are unchecked. Measured with Sc alone, in other stacks: −0.05 V for a whole film of its oxide, with fixed charge taken out (Adachi et al., ECS Transactions 11(4), 157, 2007).", "limits": "There is no silicon channel, gate metal or fixed charge, and the layer was put at the interface by hand. The potentials have no explicit long-range electrostatics. PET-MAD's energies favour large dipoles more than r²SCAN's do, so it probably exaggerates differences between layers. The slab's free faces can set its gap. The melt's height is fixed by an assumed volume for each oxide, which the added thickness mostly repeats.", "note": "This is one small glass. Its step scatters from glass to glass by 0.6 to 1.2 V, depending on the layer, so only the mean of many is a prediction. A state's shares are as the DFT code divides it among the atoms, and another division would give other shares.", "zero_of_the_shifts": "The blank only adds HfO₂ to HfO₂, which should shift nothing, yet its vacuum step lies 0.26 ± 0.05 V from that of the stack with no layer, for an unknown cause. So the zero of these shifts is unsure by about that much, and those from the blank were mostly more negative than the measured ones. This layer's mean shift is negative from the blank and positive from the stack with no layer, so the calculation doesn't show which way it moves a threshold.", "threshold_shift_of_all_cells_V": {"mean": -0.075, "standard_error": 0.071, "cells": 124, "mean_from_the_stack_with_no_layer": 0.193}, "r2SCAN": {"vacuum_step_hafnia_less_silica_eV": -1.288, "slab_gap_eV": 4.013, "highest_filled_state_shares": {"O": 0.95, "Si": 0.01, "Hf": 0.03, "Ta": 0.01, "Sc": 0.01}, "lowest_empty_state_shares": {"O": 0.34, "Si": 0.0, "Hf": 0.08, "Ta": 0.58, "Sc": 0.01}, "threshold_shift_V": -0.007, "largest_force_left_eV_per_angstrom": 0.488, "dopants": {"Sc": {"effective_coordination_number": 4.05, "oxygen_bond_angstrom": 2.042, "share_of_its_oxygens_on_Si": 0.11, "share_of_its_oxygens_on_Hf": 0.78}, "Ta": {"effective_coordination_number": 5.12, "oxygen_bond_angstrom": 1.944, "share_of_its_oxygens_on_Si": 0.08, "share_of_its_oxygens_on_Hf": 0.58}}, "Si_O_Si_bridges": 45, "oxygens_on_one_Si": 6, "O_O_bonds": 0}, "structure_from_the_learned_potentials": {"cell_angstrom": [10.5, 10.5, 29.0], "elements": "O O Si O O O O Si O O O Si O O O Si O Si Si O O O O O O O Si O Si Si O O O Si O O Si O Si O Si O O O O Si O O Si O Si O O O O Si O O Si O O Si Si O O Si Si O Si Si O O O O Hf O O O O O O O O O Hf Hf O Hf Hf O O Hf O Hf O O O Hf O Hf Hf O O O O O O Hf Hf O O O Hf Hf O O Hf O Hf O O Hf O O O Hf O O O O Hf Hf O Hf O O O Hf O O O O Hf Hf Ta O O O Ta Ta O O O O O O O O O Ta O Ta O Ta O O Sc O Sc O", "tags": "10001001100001100100101100100110101011111001100111110011100001001111001122121112221222121112211211212121222122111212121122221221111222112111212111111111111111111111111111", "positions_angstrom": [[6.489, 1.282, 11.368], [10.329, 9.98, 5.249], [3.38, 1.358, 5.952], [6.757, 5.049, 8.146], [0.53, 9.136, 9.821], [6.169, 8.656, 5.448], [4.841, 9.188, 7.631], [3.585, 9.271, 11.652], [4.145, 6.837, 14.84], [3.032, 5.545, 5.024], [8.821, 7.913, 5.325], [7.364, 7.682, 5.992], [7.902, 3.769, 6.177], [8.548, 7.686, 10.118], [4.058, 1.612, 10.144], [0.332, 0.782, 6.067], [10.494, 8.426, 7.357], [3.466, 2.459, 8.902], [10.331, 9.633, 8.446], [9.469, 2.91, 8.173], [10.255, 3.028, 10.757], [4.723, 3.605, 8.773], [4.772, 6.611, 8.881], [8.819, 1.639, 12.41], [10.488, 4.592, 6.469], [1.016, 7.548, 5.058], [0.286, 3.212, 9.262], [3.54, 8.05, 5.686], [9.413, 3.357, 6.612], [4.878, 8.287, 9.023], [10.356, 3.506, 13.428], [0.295, 0.471, 7.67], [1.82, 2.554, 9.192], [10.304, 8.426, 5.727], [3.794, 8.869, 10.072], [1.853, 0.997, 5.631], [0.935, 8.447, 11.265], [4.182, 8.118, 12.623], [4.88, 1.459, 11.513], [8.3, 4.3, 11.94], [4.608, 4.079, 13.295], [9.912, 2.078, 5.745], [6.963, 6.157, 5.688], [6.115, 5.14, 10.612], [0.731, 4.752, 8.92], [3.625, 4.202, 5.79], [1.872, 6.428, 7.189], [9.251, 0.5, 15.978], [7.765, 8.558, 8.992], [6.304, 8.765, 9.649], [5.473, 5.094, 9.126], [1.982, 9.545, 11.894], [3.558, 1.579, 7.559], [3.666, 2.724, 5.1], [4.654, 2.682, 12.512], [7.558, 0.62, 12.392], [6.033, 4.915, 13.149], [4.324, 0.111, 5.485], [2.386, 6.914, 5.705], [5.187, 4.408, 6.157], [7.48, 7.823, 7.591], [8.444, 8.102, 11.696], [4.714, 9.126, 6.03], [2.556, 3.998, 7.013], [10.019, 8.207, 12.184], [9.422, 3.132, 12.145], [7.029, 5.303, 11.942], [3.388, 4.932, 12.687], [6.7, 4.818, 6.534], [1.29, 4.928, 7.425], [7.507, 6.862, 12.284], [8.723, 9.844, 8.732], [6.356, 5.726, 23.912], [1.106, 8.48, 22.152], [2.789, 3.437, 18.725], [1.098, 5.752, 21.96], [2.96, 7.184, 19.991], [1.156, 2.271, 18.309], [4.037, 4.994, 18.016], [4.61, 8.482, 22.14], [4.609, 0.507, 21.955], [6.356, 0.476, 23.908], [6.303, 7.173, 19.882], [2.854, 5.728, 23.906], [9.859, 9.6, 22.449], [8.104, 1.763, 23.545], [2.936, 4.634, 20.345], [8.105, 7.012, 23.542], [1.045, 0.816, 19.832], [2.684, 9.825, 20.092], [1.115, 4.817, 18.492], [4.606, 1.765, 23.538], [4.605, 3.231, 22.149], [4.641, 0.918, 19.858], [6.264, 4.614, 20.113], [9.856, 8.165, 23.977], [4.572, 2.44, 18.414], [8.182, 0.742, 19.867], [6.354, 8.167, 23.964], [4.603, 5.985, 19.749], [4.606, 7.017, 23.533], [7.008, 0.551, 13.945], [6.354, 2.917, 23.973], [8.196, 8.43, 14.322], [1.102, 3.228, 22.149], [9.853, 5.723, 23.912], [8.112, 8.477, 22.151], [4.745, 5.374, 16.107], [9.851, 4.347, 22.442], [9.853, 2.915, 23.97], [2.33, 9.572, 16.971], [9.757, 7.189, 19.971], [8.024, 6.0, 19.875], [2.852, 4.348, 22.442], [9.817, 9.773, 20.298], [2.859, 8.166, 23.963], [2.782, 6.721, 13.193], [9.859, 0.474, 23.921], [9.955, 3.424, 18.701], [4.621, 9.966, 18.452], [2.853, 2.916, 23.969], [2.859, 9.599, 22.438], [8.111, 0.501, 21.964], [4.607, 5.752, 21.956], [8.13, 7.316, 18.097], [1.104, 1.763, 23.541], [2.86, 0.475, 23.906], [4.533, 7.527, 18.057], [8.353, 2.149, 18.399], [6.421, 9.819, 20.26], [6.564, 3.082, 18.279], [6.356, 4.348, 22.443], [8.102, 3.224, 22.149], [1.103, 7.014, 23.541], [9.927, 1.923, 20.239], [9.842, 4.682, 20.358], [8.103, 5.751, 21.96], [1.113, 6.184, 19.9], [6.399, 4.316, 16.739], [2.827, 1.889, 20.144], [1.101, 0.505, 21.96], [6.435, 1.828, 20.024], [6.362, 9.6, 22.438], [6.324, 8.703, 18.485], [9.967, 7.814, 14.737], [1.132, 7.882, 18.591], [8.101, 9.841, 18.307], [7.831, 9.597, 11.885], [0.671, 10.42, 16.165], [0.538, 3.419, 15.248], [4.476, 3.883, 14.877], [0.595, 9.539, 14.574], [1.194, 1.65, 15.556], [6.468, 6.54, 15.816], [0.242, 10.334, 18.168], [6.575, 1.537, 16.722], [1.765, 7.086, 11.403], [10.072, 8.49, 16.591], [9.392, 6.128, 15.293], [9.735, 8.601, 18.561], [8.244, 4.673, 18.42], [3.019, 8.688, 18.516], [1.925, 4.436, 15.653], [7.412, 0.248, 15.785], [6.365, 9.203, 16.253], [4.351, 0.091, 12.166], [8.052, 5.561, 16.584], [9.751, 3.708, 16.562], [6.083, 7.905, 14.577], [1.078, 6.987, 14.121]]}, "structure_after_r2SCAN": {"cell_angstrom": [10.5, 10.5, 29.0], "elements": "O O Si O O O O Si O O O Si O O O Si O Si Si O O O O O O O Si O Si Si O O O Si O O Si O Si O Si O O O O Si O O Si O Si O O O O Si O O Si O O Si Si O O Si Si O Si Si O O O O Hf O O O O O O O O O Hf Hf O Hf Hf O O Hf O Hf O O O Hf O Hf Hf O O O O O O Hf Hf O O O Hf Hf O O Hf O Hf O O Hf O O O Hf O O O O Hf Hf O Hf O O O Hf O O O O Hf Hf Ta O O O Ta Ta O O O O O O O O O Ta O Ta O Ta O O Sc O Sc O", "tags": "10001001100001100100101100100110101011111001100111110011100001001111001122121112221222121112211211212121222122111212121122221221111222112111212111111111111111111111111111", "positions_angstrom": [[6.464, 0.989, 11.163], [10.329, 9.98, 5.249], [3.38, 1.358, 5.952], [6.757, 5.049, 8.146], [0.525, 9.13, 9.814], [6.169, 8.656, 5.448], [4.841, 9.188, 7.631], [3.549, 9.154, 11.686], [3.827, 6.446, 14.709], [3.032, 5.545, 5.024], [8.821, 7.913, 5.325], [7.364, 7.682, 5.992], [7.902, 3.769, 6.177], [8.546, 7.527, 9.973], [4.029, 1.503, 10.066], [0.332, 0.782, 6.067], [10.494, 8.426, 7.357], [3.464, 2.452, 8.897], [10.331, 9.633, 8.446], [9.469, 2.91, 8.173], [10.212, 2.986, 10.72], [4.723, 3.605, 8.773], [4.78, 6.592, 8.878], [8.789, 1.428, 12.261], [10.488, 4.592, 6.469], [1.016, 7.548, 5.058], [0.284, 3.21, 9.248], [3.54, 8.05, 5.686], [9.413, 3.357, 6.612], [4.881, 8.265, 9.018], [10.381, 3.206, 13.364], [0.295, 0.471, 7.67], [1.822, 2.564, 9.192], [10.304, 8.426, 5.727], [3.801, 8.794, 10.101], [1.853, 0.997, 5.631], [0.903, 8.345, 11.2], [4.081, 7.964, 12.666], [4.893, 1.301, 11.394], [8.202, 4.058, 12.01], [4.524, 3.972, 13.06], [9.912, 2.078, 5.745], [6.963, 6.157, 5.688], [6.122, 5.06, 10.597], [0.726, 4.752, 8.92], [3.625, 4.202, 5.79], [1.872, 6.428, 7.189], [9.048, 0.001, 15.785], [7.764, 8.538, 8.978], [6.308, 8.733, 9.647], [5.472, 5.076, 9.119], [1.94, 9.387, 11.924], [3.558, 1.579, 7.559], [3.666, 2.724, 5.1], [4.857, 2.632, 12.267], [7.541, 0.397, 12.21], [5.921, 4.91, 13.118], [4.324, 0.111, 5.485], [2.386, 6.914, 5.705], [5.187, 4.408, 6.157], [7.48, 7.823, 7.591], [8.457, 7.902, 11.546], [4.714, 9.126, 6.03], [2.556, 3.998, 7.013], [10.0, 7.974, 12.072], [9.385, 2.933, 12.102], [7.012, 5.143, 11.934], [3.342, 4.804, 12.337], [6.7, 4.818, 6.534], [1.29, 4.928, 7.425], [7.585, 6.669, 12.19], [8.724, 9.828, 8.764], [5.978, 5.108, 23.613], [0.728, 7.862, 21.852], [2.412, 2.864, 18.316], [0.72, 5.134, 21.661], [2.641, 6.59, 19.732], [0.752, 1.666, 17.978], [3.848, 4.335, 17.84], [4.232, 7.864, 21.841], [4.23, -0.112, 21.656], [5.978, -0.142, 23.608], [5.947, 6.571, 19.498], [2.476, 5.109, 23.607], [9.481, 8.982, 22.15], [7.726, 1.144, 23.245], [2.548, 4.021, 20.027], [7.727, 6.393, 23.243], [0.692, 0.241, 19.546], [2.326, 9.237, 19.819], [0.71, 4.229, 18.242], [4.228, 1.146, 23.239], [4.227, 2.612, 21.85], [4.238, 0.321, 19.543], [5.94, 4.053, 19.931], [9.478, 7.546, 23.677], [4.162, 1.744, 18.009], [7.787, 0.135, 19.555], [5.976, 7.549, 23.664], [4.281, 5.36, 19.531], [4.228, 6.398, 23.234], [6.926, 0.258, 13.715], [5.976, 2.299, 23.674], [7.963, 8.248, 14.337], [0.724, 2.609, 21.85], [9.475, 5.104, 23.613], [7.734, 7.858, 21.852], [4.429, 4.944, 15.984], [9.473, 3.728, 22.143], [9.474, 2.297, 23.67], [2.037, 8.964, 16.698], [9.425, 6.568, 19.739], [7.667, 5.371, 19.577], [2.474, 3.73, 22.143], [9.41, 9.15, 20.007], [2.481, 7.548, 23.664], [2.589, 6.477, 13.035], [9.481, -0.144, 23.622], [9.557, 2.815, 18.432], [4.271, 9.312, 18.205], [2.475, 2.298, 23.67], [2.481, 8.981, 22.139], [7.733, -0.117, 21.665], [4.229, 5.133, 21.657], [7.861, 6.733, 17.829], [0.726, 1.145, 23.242], [2.482, -0.143, 23.606], [4.127, 6.883, 17.685], [7.981, 1.551, 18.105], [6.104, 9.202, 19.938], [6.147, 2.365, 17.803], [5.978, 3.73, 22.144], [7.724, 2.605, 21.85], [0.725, 6.395, 23.241], [9.553, 1.303, 19.948], [9.426, 4.05, 20.072], [7.725, 5.133, 21.661], [0.792, 5.58, 19.633], [6.067, 3.728, 16.352], [2.448, 1.324, 19.793], [0.723, -0.114, 21.661], [6.032, 1.226, 19.649], [5.984, 8.981, 22.139], [5.991, 8.108, 18.132], [9.702, 7.321, 14.534], [0.797, 7.25, 18.332], [7.763, 9.246, 17.955], [7.897, 9.397, 11.722], [0.427, 9.89, 15.95], [0.473, 2.885, 15.18], [4.133, 3.642, 14.562], [0.366, 9.018, 14.364], [1.007, 1.084, 15.275], [6.12, 6.093, 15.756], [-0.056, 9.704, 17.928], [6.313, 0.885, 16.363], [1.729, 6.978, 11.237], [9.838, 7.874, 16.351], [8.924, 5.69, 14.89], [9.405, 7.974, 18.335], [7.878, 4.084, 18.079], [2.68, 8.058, 18.249], [1.888, 3.684, 15.959], [7.26, -0.424, 15.458], [5.943, 8.701, 15.97], [4.277, 0.017, 12.148], [7.7, 4.984, 16.259], [9.513, 3.167, 16.259], [5.675, 7.409, 14.419], [0.848, 6.452, 13.976]]}, "run_times": ["melt and quench of 2 cells with the learned potential PET-MAD, 64 runs (170 atoms): 2,195 to 5,505 s each on 4 vCPUs (AMD EPYC, Intel Xeon).", "r²SCAN relaxation, 126 runs (170 atoms): 146 to 971 s each on 16 vCPUs (AMD EPYC, Intel Xeon).", "HSE06 single point, 4 runs (170 atoms): 446 to 531 s each on 16 vCPUs (AMD EPYC)."]}